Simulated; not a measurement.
{"formula": "CsZr2(AsO4)3", "space_group": "R-3c", "property": "dielectric response", "method": {"name": "r²SCAN perturbation theory, at 0 K", "program": "dft", "known_error": "In our tests against measurements, in r²SCAN, electronic permittivities under 5, in transition metals' compounds, were typically 10% off (4 crystals), and static ones under 20 were 4% off (85, mostly measured at room temperature)."}, "notes": ["The indices and the reflectance, at normal incidence, hold well below the gap and above the vibrations, and the polarisability is by Clausius and Mossotti's relation. A single permittivity is a mean over directions, and the single index and the reflectance follow from the mean electronic permittivity. The principal indices are listed lowest first, and the birefringence is their spread.", "Tensors have x along a and y in the plane of a and b, and a Born tensor is that of the atom at its site's listed position, with a row for each direction of the field. An element's sites are numbered in the structure's order.", "The listed frequencies are harmonic, at Γ and transverse, with each degenerate set given once. Stability away from Γ wasn't calculated.", "The remaining notes are on the crystal's structure and ground state.", "The gap in r²SCAN is typically 20 to 30% too narrow, by our tests."], "structure": {"cell": {"a": 8.919, "c": 25.865}, "sites": [["Cs", "6b", 0, 0, 0], ["Zr", "12c", 0, 0, 0.1513], ["As", "18e", 0.2765, 0, 0.25], ["O", "36f", 0.0314, 0.1998, 0.8966], ["O", "36f", 0.0738, 0.2135, 0.1997]], "relaxed_in": "r²SCAN", "starting_structure": "a calculated one from the Materials Cloud three-dimensional crystals database, as copied in the data set Massive Atomic Diversity"}, "values": {"static_permittivity": 10.4, "electronic_permittivity": 3.12, "ionic_permittivity": 7.31, "refractive_index": 1.77, "principal_refractive_indices": [1.75, 1.75, 1.799], "birefringence": 0.049, "reflectance_below_the_gap": 0.077, "electronic_polarisability_Å3_per_formula_unit": 29.4, "static_permittivity_tensor": [[10.1, 0, 0], [0, 10.1, 0], [0, 0, 11.0]], "electronic_permittivity_tensor": [[3.06, 0, 0], [0, 3.06, 0], [0, 0, 3.24]], "born_charges_e": [{"site": "Cs", "mean": 1.35, "tensor": [[1.22, -0.02, 0], [0.02, 1.22, 0], [0, 0, 1.61]]}, {"site": "Zr", "mean": 5.84, "tensor": [[5.58, -0.46, 0], [0.46, 5.58, 0], [0, 0, 6.38]]}, {"site": "As", "mean": 4.19, "tensor": [[4.45, 0, 0], [0, 3.98, -0.66], [0, -0.56, 4.15]]}, {"site": "O1", "mean": -2.24, "tensor": [[-1.4, 0.81, 0.49], [0.85, -3.26, -1.23], [0.52, -1.18, -2.06]]}, {"site": "O2", "mean": -2.03, "tensor": [[-1.45, 0.6, 0.66], [0.47, -2.22, -1.11], [0.53, -1.08, -2.41]]}], "infrared_active_frequencies_cm-1": [37, 45, 99, 102, 113, 126, 132, 187, 192, 222, 224, 239, 277, 280, 286, 349, 362, 371, 378, 454, 477, 807, 824, 825, 844, 933, 992], "permittivity_that_each_adds": [0.0, 0.89, 0.1, 0.0, 0.01, 0.22, 0.08, 0.01, 0.69, 0.07, 0.81, 0.01, 1.81, 1.24, 0.02, 0.05, 0.2, 0.01, 0.0, 0.02, 0.07, 0.56, 0.12, 0.32, 0.0, 0.0, 0.0], "other_optical_frequencies_cm-1": [44, 72, 85, 108, 110, 114, 129, 132, 140, 146, 152, 167, 221, 227, 233, 244, 250, 254, 280, 306, 316, 340, 349, 357, 369, 378, 383, 384, 399, 414, 422, 467, 495, 811, 815, 827, 833, 844, 930, 931, 967, 996, 1005], "highest_polar_longitudinal_frequency_cm-1": 995}, "ground_state": {"method": "r²SCAN", "program": "dft", "energy_above_hull_meV_per_atom": 0, "magnetic_order": "none"}, "notes_on_the_results": {"notes": ["Of the 7.31 that the ions add to the mean permittivity, 1.81 comes from the vibration at 277 cm⁻¹ (kinetic energy 76% O and 22% Zr), 1.24 from that at 280 cm⁻¹ (87% O and 11% Zr) and 0.89 from that at 45 cm⁻¹ (83% Cs). The polar vibrations' mean frequency, weighted by what each adds and taken over inverse squares, is 116 cm⁻¹.", "The lowest optical vibration's kinetic energy is 96% Cs, and the highest one's 86% O and 14% As.", "The structure's symmetry forbids piezoelectricity."]}, "run_times": {"this_property": ["r²SCAN DFPT Γ-point phonons, permittivity and Born charges with their ground state (36 atoms, 16 k-points, further k-points of its own for the field's response): 98 s on 16 vCPUs (AMD EPYC)."]}}